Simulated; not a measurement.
{"formula": "Y2ZnRhO6", "space_group": "P2_1/c", "property": "electric field gradients and quadrupole couplings", "method": {"name": "r²SCAN", "program": "dft", "known_error": "In our tests on 74 crystals, none a known magnet or with a U, 83 quadrupole couplings lay typically 10% from the measured ones, but small ones can be far off, and in four salts with nearly degenerate d orbitals Fe's Mössbauer splittings were mostly 1.6 to 3 times too large."}, "notes": ["The gradients are for atoms at rest. Vzz is the tensor's principal value of largest size. A coupling is the size of eQVzz/h, for the isotope's tabulated quadrupole moment Q (Stone, IAEA, INDC(NDS)-0833, 2021). A site's number counts its element's sites in the structure's order.", "The gradients are those of the magnetic state, whose order, uneven filling of the orbitals or slight distortion can give a site a gradient or an asymmetry that the structure's symmetry forbids. Where it makes a site's atoms differ, the largest is given. An NQR line leaves out the hyperfine field of that order, which would split it.", "The remaining notes are on the crystal's structure and ground state.", "r²SCAN can choose the wrong magnetic order, or give one to a crystal that really has none."], "caution": "The crystal's structure or ground state is in some doubt; see the notes after the results.", "structure": {"cell": {"a": 5.297, "b": 5.68, "c": 9.204, "beta": 124.44}, "sites": [["Y", "4e", 0.2215, 0.0775, 0.747], ["Zn", "2a", 0, 0, 0], ["Rh", "2d", 0.5, 0, 0.5], ["O", "4e", 0.1266, 0.1917, 0.44], ["O", "4e", 0.2603, 0.7022, 0.4373], ["O", "4e", 0.3765, 0.0428, 0.2546]], "relaxed_in": "r²SCAN", "starting_structure": "a guess, made by putting other elements into another crystal's structure, and relaxing or resizing it with learned potentials"}, "values": {"sites": {"Y": {"Vzz_1e21_V_per_m2": -7.5, "asymmetry": 0.52}, "Zn": {"Vzz_1e21_V_per_m2": 2.02, "asymmetry": 0.75, "Vzz_axis": "towards a neighbouring O", "isotope": "67Zn", "quadrupole_coupling_size_MHz": 5.96, "highest_NQR_line_MHz": 1.64}, "Rh": {"Vzz_1e21_V_per_m2": -16.9, "asymmetry": 0.17}, "O1": {"Vzz_1e21_V_per_m2": 9.43, "asymmetry": 0.15, "isotope": "17O", "quadrupole_coupling_size_MHz": 5.84, "highest_NQR_line_MHz": 1.74}, "O2": {"Vzz_1e21_V_per_m2": 8.66, "asymmetry": 0.34, "isotope": "17O", "quadrupole_coupling_size_MHz": 5.36, "highest_NQR_line_MHz": 1.57}, "O3": {"Vzz_1e21_V_per_m2": 8.2, "asymmetry": 0.39, "isotope": "17O", "quadrupole_coupling_size_MHz": 5.08, "highest_NQR_line_MHz": 1.48}}}, "ground_state": {"method": "r²SCAN", "program": "dft", "energy_above_hull_meV_per_atom": 39, "magnetic_order": "antiferromagnetic"}, "notes_on_the_results": {"notes": ["The remaining notes are on the crystal's structure and ground state.", "Without a U, the gap in r²SCAN of a compound with moments on an open d shell can be several times too narrow.", "The ground state leaves out spin–orbit coupling, which is strong on Rh, and can change or remove the moments, and with them the order and any gap."]}, "run_times": {"this_property": ["r²SCAN single point with electric field gradients (40 atoms, 210 k-points, spin-polarised): 94 s on 16 vCPUs (AMD EPYC)."]}}